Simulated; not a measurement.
{"material": "BiOI on SnSe₂", "family": "stacked monolayers of unlike semiconductors", "design": {"first": "SnSe2", "second": "BiOI"}, "what": "The band offsets of one monolayer on another. The barrier for an electron is the second sheet's conduction edge less the first's, and for a hole the first's valence edge less the second's. Where a sheet's two faces are of different elements, the one named last faces the other sheet. A polar sheet's free structure may be given either way up. No sheet's stability was tested. Structures are Cartesian, in Å.", "method": "Each free sheet is relaxed in r²SCAN+rVV10 within its structure type, after a rough relaxation in PBEsol. Its band edges against the vacuum are HSE06's, with r²SCAN's shift by spin–orbit coupling. A slightly strained common cell, relaxed in r²SCAN+rVV10, adds the dipole that joining makes. It stands for a twisted or incommensurate stack, on which the spacing and binding depend. The sheets' mixing of states and screening of each other are left out, as are excitons, and an alloy is one ordered cell. All is in VASP, without spin polarisation.", "check_against_measurements": {"summary": "No barrier for electrons was scored against a measurement in this family. Five between dichalcogenides of Mo, W or Pt were missed by 0.07 eV on average (Baranowski 2017, Li 2021, Catanzaro 2023, Zhao 2024, Zhang 2025). The one that was found for another sheet, from MoS₂ into BN, is converted from two measurements for holes that disagree (Xing 2020, Huberich 2026), and the calculation is 1.3 eV under their mean. The barrier for holes failed its check, mostly through doubtful measurements that it missed by up to 2.8 eV, as from WSe₂ into SnS₂ (Zribi 2019). It was 0.4 to 0.5 eV too small into BN from three dichalcogenides (Ulstrup 2019, Sushko 2020, Magorrian 2022), and 0.4 too large from MoSe₂ into PbI₂ (Xiao 2020). From WS₂ into GaS it is 0.97 eV, against 0.58 for stoichiometric GaS and 0.92 for a sulphur-poor film (Lu 2021). The least change below is a guess from those misses. No binding energy was checked.", "properties": {"barrier for electrons": {"bar": "unchecked", "least_change_taken_as_resolved": "0.6 eV"}}, "failed": {"barrier for holes": "an error in a change of 1.12 eV, against a bar of 0.35 and 1.07 for predicting no change, mostly through three doubtful measurements among nine"}}, "caution": "Some of these results are doubtful; see the notes after them.", "first": {"name": "SnSe2", "formula": "SnSe2", "structure_type": "octahedra, like CdI₂", "edges_against_the_facing_vacuum_eV": {"r2SCAN": {"valence": -6.34, "conduction": -5.214}, "HSE06": {"valence": -6.574, "conduction": -5.08}, "HSE06_with_spin_orbit_shift": {"valence": -6.52, "conduction": -5.068}}, "edges_in_this_cell's_zone": ["Γ", "M"], "gap_eV": 1.452, "least_direct_gap_eV": 1.83, "vacuum_rise_from_far_to_facing_side_eV": -0.0, "before_relaxing": {"symbols": ["Se", "Sn", "Se"], "cell": [[3.7037, 0.0, 0.0], [-1.85185, 3.207498, 0.0], [0.0, 0.0, 16.922763]], "positions": [[-0.0, 2.138332, 7.0], [0.0, 0.0, 8.461381], [1.85185, 1.069166, 9.922763]]}, "relaxed": {"symbols": ["Se", "Sn", "Se"], "cell": [[3.819432, 0.0, 0.0], [-1.909716, 3.307725, 0.0], [0.0, 0.0, 17.158352]], "positions": [[-0.0, 2.20515, 7.0], [-0.0, 0.0, 8.579176], [1.909716, 1.102575, 10.158352]]}}, "second": {"name": "BiOI", "formula": "BiOI", "structure_type": "square, like PbFCl", "edges_against_the_facing_vacuum_eV": {"r2SCAN": {"valence": -6.579, "conduction": -4.633}, "HSE06": {"valence": -6.897, "conduction": -4.55}, "HSE06_with_spin_orbit_shift": {"valence": -6.764, "conduction": -4.75}}, "edges_in_this_cell's_zone": ["0.72 Å⁻¹ from Γ", "Γ"], "gap_eV": 2.015, "least_direct_gap_eV": 2.223, "vacuum_rise_from_far_to_facing_side_eV": 0.0, "before_relaxing": {"symbols": ["I", "Bi", "O", "O", "Bi", "I"], "cell": [[3.876, 0.0, 0.0], [0.0, 3.876, 0.0], [0.0, 0.0, 19.9368]], "positions": [[0.0, 1.938, 7.0], [1.938, 0.0, 8.76], [0.0, 0.0, 9.9684], [1.938, 1.938, 9.9684], [0.0, 1.938, 11.1768], [1.938, 0.0, 12.9368]]}, "relaxed": {"symbols": ["I", "Bi", "O", "O", "Bi", "I"], "cell": [[3.985618, 0.0, 0.0], [0.0, 3.985618, 0.0], [0.0, 0.0, 20.15676]], "positions": [[0.0, 1.992809, 7.0], [1.992809, 0.0, 8.855105], [0.0, 0.0, 10.07838], [1.992809, 1.992809, 10.07838], [0.0, 1.992809, 11.301655], [1.992809, 0.0, 13.15676]]}}, "alignment": "type I, with both carriers lowest in SnSe₂", "barriers_from_first_into_second_eV": {"electron": 0.253, "hole": 0.31}, "stack": {"principal_strains": [[0.0113, -0.0081], [0.0083, -0.0109]], "spacing_A": 3.64, "rigid_binding_meV_per_A2": 11.67, "rise_of_second_sheet_by_the_dipole_eV": -0.066, "before_relaxing": {"symbols": ["Se", "Sn", "Se", "Se", "Sn", "Se", "Se", "Sn", "Se", "Se", "Sn", "Se", "Se", "Sn", "Se", "Se", "Sn", "Se", "Se", "Sn", "Se", "Se", "Sn", "Se", "Se", "Sn", "Se", "Se", "Sn", "Se", "Se", "Sn", "Se", "Se", "Sn", "Se", "Se", "Sn", "Se", "Se", "Sn", "Se", "Se", "Sn", "Se", "I", "Bi", "O", "O", "Bi", "I", "I", "Bi", "O", "O", "Bi", "I", "I", "Bi", "O", "O", "Bi", "I", "I", "Bi", "O", "O", "Bi", "I", "I", "Bi", "O", "O", "Bi", "I", "I", "Bi", "O", "O", "Bi", "I", "I", "Bi", "O", "O", "Bi", "I", "I", "Bi", "O", "O", "Bi", "I", "I", "Bi", "O", "O", "Bi", "I", "I", "Bi", "O", "O", "Bi", "I", "I", "Bi", "O", "O", "Bi", "I", "I", "Bi", "O", "O", "Bi", "I"], "cell": [[11.366041, 0.0, 0.0], [-5.68302, 16.725113, 0.0], [0.0, 0.0, 26.789112]], "positions": [[3.78868, 11.150076, 7.0], [3.78868, 13.380091, 8.579176], [1.89434, 12.265083, 10.158352], [5.68302, 7.805053, 7.0], [5.68302, 10.035068, 8.579176], [3.78868, 8.92006, 10.158352], [7.57736, 4.46003, 7.0], [7.57736, 6.690045, 8.579176], [5.68302, 5.575038, 10.158352], [9.4717, 1.115008, 7.0], [9.4717, 3.345023, 8.579176], [7.57736, 2.230015, 10.158352], [-0.0, 11.150076, 7.0], [-0.0, 13.380091, 8.579176], [-1.89434, 12.265083, 10.158352], [1.89434, 7.805053, 7.0], [1.89434, 10.035068, 8.579176], [-0.0, 8.92006, 10.158352], [3.78868, 4.46003, 7.0], [3.78868, 6.690045, 8.579176], [1.89434, 5.575038, 10.158352], [5.68302, 1.115008, 7.0], [5.68302, 3.345023, 8.579176], [3.78868, 2.230015, 10.158352], [1.89434, 14.495098, 7.0], [7.57736, 0.0, 8.579176], [-0.0, 15.610106, 10.158352], [-3.78868, 11.150076, 7.0], [-3.78868, 13.380091, 8.579176], [5.68302, 12.265083, 10.158352], [-1.89434, 7.805053, 7.0], [-1.89434, 10.035068, 8.579176], [7.57736, 8.92006, 10.158352], [-0.0, 4.46003, 7.0], [-0.0, 6.690045, 8.579176], [-1.89434, 5.575038, 10.158352], [1.89434, 1.115008, 7.0], [1.89434, 3.345023, 8.579176], [0.0, 2.230015, 10.158352], [-1.89434, 14.495098, 7.0], [3.78868, 0.0, 8.579176], [-3.78868, 15.610106, 10.158352], [5.68302, 14.495098, 7.0], [0.0, 0.0, 8.579176], [3.78868, 15.610106, 10.158352], [4.572265, 12.713835, 19.789112], [1.730755, 12.713835, 17.934007], [3.15151, 14.107594, 16.710732], [3.15151, 11.320076, 16.710732], [4.572265, 12.713835, 15.487457], [1.730755, 12.713835, 13.632352], [7.413775, 9.926316, 19.789112], [4.572265, 9.926316, 17.934007], [5.99302, 11.320076, 16.710732], [5.99302, 8.532557, 16.710732], [7.413775, 9.926316, 15.487457], [4.572265, 9.926316, 13.632352], [-1.110755, 12.713835, 19.789112], [-3.952265, 12.713835, 17.934007], [-2.53151, 14.107594, 16.710732], [-2.53151, 11.320076, 16.710732], [-1.110755, 12.713835, 15.487457], [-3.952265, 12.713835, 13.632352], [1.730755, 9.926316, 19.789112], [-1.110755, 9.926316, 17.934007], [0.31, 11.320076, 16.710732], [0.31, 8.532557, 16.710732], [1.730755, 9.926316, 15.487457], [-1.110755, 9.926316, 13.632352], [4.572265, 7.138797, 19.789112], [1.730755, 7.138797, 17.934007], [3.15151, 8.532557, 16.710732], [3.15151, 5.745038, 16.710732], [4.572265, 7.138797, 15.487457], [1.730755, 7.138797, 13.632352], [7.413775, 4.351278, 19.789112], [4.572265, 4.351278, 17.934007], [5.99302, 5.745038, 16.710732], [5.99302, 2.957519, 16.710732], [7.413775, 4.351278, 15.487457], [4.572265, 4.351278, 13.632352], [10.255285, 1.563759, 19.789112], [7.413775, 1.563759, 17.934007], [8.83453, 2.957519, 16.710732], [8.83453, 0.17, 16.710732], [10.255285, 1.563759, 15.487457], [7.413775, 1.563759, 13.632352], [-1.110755, 7.138797, 19.789112], [7.413775, 7.138797, 17.934007], [-2.53151, 8.532557, 16.710732], [8.83453, 5.745038, 16.710732], [-1.110755, 7.138797, 15.487457], [7.413775, 7.138797, 13.632352], [1.730755, 4.351278, 19.789112], [-1.110755, 4.351278, 17.934007], [0.31, 5.745038, 16.710732], [0.31, 2.957519, 16.710732], [1.730755, 4.351278, 15.487457], [-1.110755, 4.351278, 13.632352], [4.572265, 1.563759, 19.789112], [1.730755, 1.563759, 17.934007], [3.15151, 2.957519, 16.710732], [3.15151, 0.17, 16.710732], [4.572265, 1.563759, 15.487457], [1.730755, 1.563759, 13.632352], [1.730755, 15.501354, 19.789112], [-1.110755, 15.501354, 17.934007], [5.99302, 0.17, 16.710732], [0.31, 14.107594, 16.710732], [1.730755, 15.501354, 15.487457], [-1.110755, 15.501354, 13.632352], [-3.952265, 15.501354, 19.789112], [4.572265, 15.501354, 17.934007], [0.31, 0.17, 16.710732], [5.99302, 14.107594, 16.710732], [-3.952265, 15.501354, 15.487457], [4.572265, 15.501354, 13.632352]]}, "relaxed": {"symbols": ["Se", "Sn", "Se", "Se", "Sn", "Se", "Se", "Sn", "Se", "Se", "Sn", "Se", "Se", "Sn", "Se", "Se", "Sn", "Se", "Se", "Sn", "Se", "Se", "Sn", "Se", "Se", "Sn", "Se", "Se", "Sn", "Se", "Se", "Sn", "Se", "Se", "Sn", "Se", "Se", "Sn", "Se", "Se", "Sn", "Se", "Se", "Sn", "Se", "I", "Bi", "O", "O", "Bi", "I", "I", "Bi", "O", "O", "Bi", "I", "I", "Bi", "O", "O", "Bi", "I", "I", "Bi", "O", "O", "Bi", "I", "I", "Bi", "O", "O", "Bi", "I", "I", "Bi", "O", "O", "Bi", "I", "I", "Bi", "O", "O", "Bi", "I", "I", "Bi", "O", "O", "Bi", "I", "I", "Bi", "O", "O", "Bi", "I", "I", "Bi", "O", "O", "Bi", "I", "I", "Bi", "O", "O", "Bi", "I", "I", "Bi", "O", "O", "Bi", "I"], "cell": [[11.366041, 0.0, 0.0], [-5.68302, 16.725113, 0.0], [0.0, 0.0, 26.968914]], "positions": [[3.79201, 11.149191, 7.003362], [3.789131, 13.378693, 8.578749], [1.897385, 12.254682, 10.146715], [5.684572, 7.807642, 7.006959], [5.682827, 10.034883, 8.586104], [3.783517, 8.909138, 10.161186], [7.577276, 4.462685, 7.004004], [7.577472, 6.688926, 8.585656], [5.686072, 5.577529, 10.165167], [9.474037, 1.116076, 7.00435], [9.471312, 3.345082, 8.582454], [7.579535, 2.237906, 10.150958], [-0.003223, 11.150354, 7.004776], [0.000433, 13.379501, 8.580794], [-1.888704, 12.267194, 10.170696], [1.893545, 7.803615, 7.004047], [1.894192, 10.033145, 8.579446], [0.005437, 8.913049, 10.164041], [3.789164, 4.4614, 7.008126], [3.789179, 6.690143, 8.584685], [1.894981, 5.561025, 10.166497], [5.681018, 1.116547, 7.006151], [5.683156, 3.34607, 8.583545], [3.793227, 2.225225, 10.170933], [1.894224, 14.493525, 7.0], [7.577548, -0.001728, 8.577996], [0.011689, 15.608094, 10.158284], [-3.788066, 11.154899, 7.009519], [-3.788525, 13.38016, 8.589368], [5.675751, 12.26561, 10.167982], [-1.895595, 7.808382, 7.007054], [-1.894264, 10.034645, 8.58747], [7.577041, 8.927341, 10.169362], [-0.000515, 4.461704, 7.007967], [-0.000111, 6.690351, 8.585094], [-1.897839, 5.581708, 10.163429], [1.894809, 1.117987, 7.011121], [1.894185, 3.346738, 8.587696], [-0.0061, 2.227665, 10.168873], [-1.895971, 14.499394, 7.00932], [3.789333, 0.001406, 8.588691], [-3.790008, 15.60696, 10.174481], [5.686059, 14.498424, 7.007754], [-9.3e-05, 0.001388, 8.586707], [3.777751, 15.608579, 10.152129], [4.572019, 12.713371, 19.968655], [1.73108, 12.714054, 18.109209], [3.151674, 14.108446, 16.886713], [3.151575, 11.319862, 16.885876], [4.574158, 12.713871, 15.660845], [1.727826, 12.722567, 13.822617], [7.413695, 9.925543, 19.968498], [4.572616, 9.927018, 18.109833], [5.993732, 11.320546, 16.884888], [5.992416, 8.531759, 16.88385], [7.414448, 9.927774, 15.659158], [4.57826, 9.93446, 13.802481], [-1.110566, 12.713313, 19.968739], [-3.951919, 12.714817, 18.110377], [-2.532497, 14.107239, 16.885931], [-2.53291, 11.319891, 16.884582], [-1.111764, 12.714216, 15.659764], [-3.949684, 12.714834, 13.79653], [1.730774, 9.925816, 19.968303], [-1.110515, 9.9274, 18.110042], [0.308543, 11.319432, 16.885846], [0.309237, 8.533083, 16.883753], [1.730942, 9.925248, 15.661674], [-1.116788, 9.930659, 13.798287], [4.572123, 7.138628, 19.968179], [1.731034, 7.137761, 18.109913], [3.150976, 8.533313, 16.8838], [3.151369, 5.746009, 16.883424], [4.572858, 7.138628, 15.660716], [1.730338, 7.147852, 13.795614], [7.413763, 4.351499, 19.968172], [4.572568, 4.349784, 18.110048], [5.992525, 5.745075, 16.883478], [5.991583, 2.958685, 16.884923], [7.414036, 4.353233, 15.661346], [4.56834, 4.348336, 13.795293], [10.255151, 1.564263, 19.968481], [7.414064, 1.562777, 18.109324], [8.834653, 2.958396, 16.885115], [8.834589, 0.170065, 16.886468], [10.257148, 1.564349, 15.661021], [7.411186, 1.55217, 13.816907], [-1.110658, 7.138544, 19.968167], [7.414084, 7.139684, 18.110026], [-2.531899, 8.531752, 16.883727], [8.833681, 5.744755, 16.883577], [-1.110451, 7.139525, 15.660596], [7.413839, 7.132795, 13.793299], [1.730726, 4.35179, 19.968294], [-1.110518, 4.350261, 18.10986], [0.309659, 5.745939, 16.883442], [0.310484, 2.957938, 16.884191], [1.731392, 4.349979, 15.65982], [-1.10692, 4.344483, 13.798245], [4.572369, 1.564303, 19.968568], [1.731009, 1.56156, 18.11035], [3.15019, 2.9584, 16.884361], [3.15038, 0.171206, 16.885305], [4.571341, 1.563703, 15.660118], [1.732909, 1.562083, 13.794534], [1.730787, 15.501457, 19.968592], [-1.110443, 15.500604, 18.109953], [5.991356, 0.169843, 16.886388], [0.308078, 14.108777, 16.886439], [1.730715, 15.501896, 15.662257], [-1.121453, 15.499811, 13.807593], [-3.952357, 15.501417, 19.968914], [4.572437, 15.500716, 18.109567], [0.310567, 0.171571, 16.885806], [5.993409, 14.106818, 16.8863], [-3.951359, 15.501169, 15.65821], [4.583197, 15.499473, 13.815631]]}}, "notes_on_the_results": {"warnings": ["One barrier is too near zero for this method to settle the type of alignment."]}, "run_times": ["r²SCAN+rVV10 relaxation of a free sheet in VASP, on 8×8 k-points, 2 runs (3 to 6 atoms): 211 to 801 s each on 16 vCPUs (AMD EPYC).", "r²SCAN and HSE06 bands of a free sheet in VASP, on 12×12 k-points, 2 runs (3 to 6 atoms): 139 to 904 s each on 16 vCPUs (AMD EPYC, Intel Xeon).", "r²SCAN bands of a free sheet with spin–orbit coupling in VASP, on 24×24 k-points, 2 runs (3 to 6 atoms): 206 to 662 s each on 16 vCPUs (AMD EPYC).", "r²SCAN+rVV10 search for the stack's spacing in VASP, on 2×2 k-points (117 atoms): 4,361 s on 60 vCPUs (AMD EPYC).", "r²SCAN+rVV10 relaxation of the stack in VASP, on 2×2 k-points (117 atoms): 2,320 s on 60 vCPUs (Intel Xeon).", "r²SCAN+rVV10 energy and dipole of the stack in VASP, on 2×2 k-points (117 atoms): 2,965 s on 60 vCPUs (Intel Xeon).", "r²SCAN+rVV10 energy and dipole of the stack's lower sheet in VASP, on 2×2 k-points (45 atoms): 361 s on 60 vCPUs (Intel Xeon).", "r²SCAN+rVV10 energy and dipole of the stack's upper sheet in VASP, on 2×2 k-points (72 atoms): 925 s on 60 vCPUs (Intel Xeon)."]}